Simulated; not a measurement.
{"formula": "MgIn5Sn", "space_group": "P4/mmm", "property": "optical response and colour of a metal", "method": {"name": "r²SCAN", "program": "dft", "known_error": "In our tests on 21 metals, its reflectance near 633 nm missed the measured one by 4 percentage points in the median, but by 19 to 28 in copper, TiN and AuAl₂, and in an earlier test by 38 in VN."}, "notes": ["The spectrum is that of independent particles, without local fields or spin–orbit coupling. The free electrons' damping isn't calculated, but taken as 0.1 eV. The transitions between bands are smeared by 0.1 eV, and their lifetimes, which would smooth peaks and dips, are left out.", "A reflectance is a flat surface's at normal incidence, and the colour is that of its mirror reflection in daylight. They and ε are means over polarisations. The film is free-standing and has that mean ε, and the sunlight is AM1.5G. The sphere is far smaller than the wavelength, and a value for a range is a mean over photon energy.", "The lowest plasmon is taken as the first energy at which ε₁ rises through zero with an ε₂ under 2, or under 5 if that zero is sharp. The strongest peak of energy loss can lie far higher. Over 8 eV ε₁ often grazes zero, so the plasmon can be many eV wide, and another zero could have counted. Its energy hasn't been tested against measurement.", "The remaining notes are on the crystal's structure and ground state.", "r²SCAN puts grey tin, the reference for Sn, about 0.1 eV per atom too far below white tin, the metal (against the real difference in Mehl et al., arXiv:2010.07168). So a metal's formation energy can be about 0.1 eV too high for each Sn atom, as our fit to measured intermetallics also finds, with a wide scatter. That changes its energy above the hull only where elemental Sn is a competing phase."], "values": {"unscreened_plasma_energy_of_free_electrons_eV": 7.42, "least_unscreened_plasma_energy_over_polarisations_eV": 7.31, "polarisation_of_plasmon_and_onset": "none, as they are those of the mean ε", "lowest_plasmon_eV": 11.48, "interband_onset_eV": null, "reflectance_percent": {"450 nm": 84, "550 nm": 86, "633 nm": 86, "650 nm": 86}, "permittivity_at_633_nm": {"ε1": -38, "ε2": 22}, "interband_ε2": {"0.5 eV": 110, "0.75 eV": 77, "1 eV": 74, "1.25 eV": 60, "1.5 eV": 49, "2 eV": 20, "3 eV": 6.5, "5 eV": 1.5}, "plasmonic_quality_−ε1/ε2_at_633_nm": 1.7, "colour_CIELAB": {"L*": 94, "a*": 0, "b*": 1, "C*": 1}, "sunlight_absorbed_by_an_opaque_piece_percent": 16, "daylight_through_a_10_nm_film_percent": 14, "width_of_hyperbolic_range_eV": 0.0, "absorption_of_a_small_sphere_in_water_um2_per_um3": {"400 to 700 nm": 5.5, "700 to 1350 nm": 1.6}, "mean_interband_ε2_from_800_to_2500_nm": 71}, "structure": {"cell": {"a": 4.495, "c": 9.184}, "sites": [["Mg", "1a", 0, 0, 0], ["In", "1c", 0.5, 0.5, 0], ["In", "4i", 0, 0.5, 0.2606], ["Sn", "1b", 0, 0, 0.5]], "relaxed_in": "r²SCAN", "starting_structure": "a calculated one from the Alexandria database"}, "ground_state": {"method": "r²SCAN", "program": "dft", "energy_above_hull_meV_per_atom": 77, "magnetic_order": "none"}, "notes_on_the_results": {"notes": ["The free electrons' plasma energy is 7.42 eV (7.3 across c and 7.7 along c). With the transitions between bands, the lowest plasmon lies at 11.48 eV, where the mean ε₁ rises through zero and ε₂, with the free electrons' part, is 0.12.", "The mean ε₂ of the transitions between bands is already over 1 at 0.3 eV, the lowest energy that is looked at, so no onset is given. A clear window, in which it stays under 1 just above the plasmon, is looked for only where the plasmon lies under 5 eV.", "At 633 nm, depending on the polarisation, it reflects 84% across c and 91% along c, a contrast of 8 points by the unrounded values.", "The absorption of a small sphere of it in water has no strong, clear peak between 0.5 and 5 eV, but rises to 105 μm² per μm³ by 5 eV. The sphere's plasmon needs ε₁ near −3.5 and a small ε₂."]}, "run_times": {"this_property": ["r²SCAN single point with independent-particle optics (7 atoms, 300 k-points, 75-point k-mesh for the optics, 100 bands, k·p interpolation between the k-points): 60 s on 4 vCPUs (AMD EPYC)."]}}